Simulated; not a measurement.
{"property": "formation energy and charge levels of a defect in a 2D semiconductor or insulator", "host": "monolayer WSe₂ (2H) under 2% biaxial tension", "formula": "WSe2", "defect": "I on a site of Se", "symbol": "I_Se", "series": ["Atoms on a site of Se, in monolayer WSe₂ under 2% biaxial tension, with what is put in changing", "I_Se in monolayer WSe₂, with the biaxial strain changing"], "method": "Plane-wave PAW DFT in our DFT code, on a free-standing monolayer that repeats only in its plane, with no symmetry and no vibrations. r²SCAN+rVV10 made 65 rough relaxations in a cell of 48 sites at one k-point, from different sites, remade bonds, random moves and net spins, and from the lowest neutral shapes among 120 relaxations in a learned potential. The search had no starts from the learned potential PET-MAD. In 3,051 other cases its starts gave a neutral form over 0.1 eV (4% of a typical gap) below the other first starts' in 1.0%, and such a form of another defect in 2.4%. That test covered only neutral states. r²SCAN+rVV10 relaxed the lowest few at each charge in the main cell of 108 sites at Γ, and HSE06, which has no dispersion here, relaxed the lowest few of those, and each charge's shape at the next. r²SCAN+rVV10 also tried HSE06's lowest. rev-vdW-DF2 relaxed only r²SCAN+rVV10's lowest, or failing that HSE06's. Each of these three functionals has its own lattice, which is strained and held. Forces were brought under 0.025 eV/Å. The charges from −2 to +2 were tried. The screened hybrid is a single point on HSE06's structure. It is r²SCAN with a share of exact exchange that follows the sheet's calculated screening, from 6% at short range to 100% at long range. Spin–orbit coupling is only in the values that name it, which are single points with any moment along the normal. Each listed charge's lowest state in the main cell was tested by our DFT code's search for lower electronic states. A charged cell is corrected to a lone defect by our own form of the dielectric-slab correction (after Komsa and others, Phys. Rev. X 4, 031044), with r²SCAN+rVV10's static polarisabilities and the far atoms' potentials.", "lab_check_and_known_error": "This kind missed its lab check for levels, sites and ionisation energies, and passed it for the type of doping. The levels were measured by tunnelling in Mo and W dichalcogenides on substrates, while these sheets are free, and are themselves uncertain by 0.1 to 0.35 eV. With spin–orbit shifts added, HSE06's one-electron levels missed 21 measured depths by 0.30 eV on average (14% of the gap, against a mark of 10%), mostly by being shallower, and ordered 87% of clearly different pairs rightly. Its charge transition levels missed 12 by 0.29 eV (15%), the screened hybrid's by 0.27 (14%), and both ordered only 55% rightly. HSE06 had the measured type of doping in 24 of 26 cases, and the site, shape or spin in 10 of 14, some of them measured on thicker crystals, and two hosts' ionisation energies missed by 3% on average. Before doubtful measurements were set aside those were 25 of 29, 10 of 15 and, for three hosts, 6%. No formation energy was checked against a measurement. In r²SCAN+rVV10, and mostly in Mo and W dichalcogenides, a cell about twice as large moved formation energies and levels by 0.02 eV on average (under 1% of the mean energy or gap), though a shallow carrier's can move by 0.2. In that functional VASP repeated 49 formation energies to 0.02 eV on average (0.7% of their mean size), and 99 levels to under 0.01 eV (0.3% of the gap). In 59 cases from across this kind, a search with three times the starts found an HSE06 state that was over 0.1 eV lower (4% of a typical gap) at 10 of 195 charges, by up to 0.85 eV, though at none in a Mo or W dichalcogenide.", "definitions": "A defect counts as named while its guests stay near their sites and no other atom leaves its own by most of a bond. Other defects of the same atoms, such as swaps, weren't searched in full. Charge transition levels are thermodynamic, between the lowest shapes and spins found at each charge, and include the weakly screened energy of charging a sheet in vacuum. Of the band gaps, only the screened hybrid's and G₀W₀'s have that energy too, so a level just beyond another method's edge (a negative depth) can be inside a free sheet's gap. The screened hybrid's depths can be a few tenths of an eV too large, as its gap is mostly wider than G₀W₀'s and lacks spin–orbit coupling. A substrate or a dielectric would narrow the gap, and make donors and acceptors shallower. A carrier spreads over the cell if its mean weight on the outer half of the atoms is over 60% of that on all. A charge that is only such a carrier isn't counted, and a method that doesn't hold a charge has no value for its levels. A defect that is positive at mid-gap acts as a donor, and one that is negative as an acceptor, while a neutral one may still be a deep trap. There two charges are given where a level lies within 0.1 eV, and a neutral defect's spread carrier counts as given up. The screening length is 2π times the in-plane polarisability. One-electron levels are Kohn–Sham eigenvalues above that method's valence band, aligned by the far atoms with no charge correction. They're among the ten bands on either side of the last filled one, less those that spread over the cell. Without spin or spin–orbit coupling each holds two electrons. HSE06's solid reservoirs have r²SCAN+rVV10's cells, which are scaled to its own minimum unless they hold layers, chains or molecules. In a limit that is rich in one of the host's elements, the monolayer sets the other's, and no further compound is considered. A method in which the monolayer is unstable against its elements has no such limits. Heights count from the bent sheet, and nearest atoms are in Å from the defect's middle, with z along the normal. Moments are Hirshfeld's. A small v is a vacancy.", "notes": ["At the charge +2, r²SCAN+rVV10 didn't hold a further hole at the defect.", "At the charge -1, r²SCAN+rVV10 didn't hold a further electron at the defect.", "At the charge -2, r²SCAN+rVV10 didn't hold a further electron at the defect."], "host_values": {"lattice_constants_Å": {"HSE06": [3.353], "r²SCAN+rVV10": [3.365], "rev-vdW-DF2": [3.37]}, "bonds_in_HSE06_Å": {"W–Se": [2.54]}, "band_gap_eV": {"HSE06": 1.79, "screened hybrid": 2.29, "r²SCAN+rVV10": 1.46, "rev-vdW-DF2": 1.37, "r²SCAN+rVV10 with spin–orbit coupling": 1.17}, "valence_band_from_the_vacuum_eV": {"HSE06": -5.56, "screened hybrid": -5.84, "r²SCAN+rVV10": -5.44, "rev-vdW-DF2": -5.41, "r²SCAN+rVV10 with spin–orbit coupling": -5.17}, "static_screening_length_in_r²SCAN+rVV10_Å": 45.5, "formation_energy_eV_per_formula_unit": {"HSE06": -1.91, "r²SCAN+rVV10": -1.59, "rev-vdW-DF2": -1.45}}, "formation_energy_when_neutral_eV": {"caution": "Some of these results are doubtful; see the notes after them.", "from solid I (Cmce) and solid Se (P3_121)": {"HSE06": 2.38, "r²SCAN+rVV10": 2.29, "rev-vdW-DF2": 2.2}, "on the two limits": "They are lower bounds, since a guest's own compounds with the host's elements may form first, which can raise them by several eV.", "W-rich, with I from solid I (Cmce)": {"HSE06": 1.42, "r²SCAN+rVV10": 1.5, "rev-vdW-DF2": 1.48}, "Se-rich, with I from solid I (Cmce)": {"HSE06": 2.38, "r²SCAN+rVV10": 2.29, "rev-vdW-DF2": 2.2}, "notes_on_the_results": {"caution": ["The defect overlaps its images, so this value depends on the cell's size. In r²SCAN+rVV10 it moves by +0.13 eV from Γ to the zone's boundary. In r²SCAN+rVV10 and rev-vdW-DF2 a carrier spreads over the cell, unlike in HSE06."]}}, "charge_with_the_Fermi_level_at_mid_gap": {"HSE06": "+1", "screened hybrid": "+1", "r²SCAN+rVV10": "+1", "rev-vdW-DF2": "+1"}, "charges_stable_within_the_gap": {"HSE06": [1, 0], "screened hybrid": [1, 0]}, "charge_transition_levels": [{"transition": "(+1/0)", "caution": "Some of these results are doubtful; see the notes after them.", "from_the_vacuum_eV": {"HSE06": -4.3, "screened hybrid": -4.34, "r²SCAN+rVV10": -4.4, "rev-vdW-DF2": -4.43, "r²SCAN+rVV10 with spin–orbit coupling": -4.41}, "above_the_valence_band_eV": {"HSE06": 1.26, "screened hybrid": 1.5, "r²SCAN+rVV10": 1.04, "rev-vdW-DF2": 0.97, "r²SCAN+rVV10 with spin–orbit coupling": 0.76}, "below_the_conduction_band_eV": {"HSE06": 0.53, "screened hybrid": 0.78, "r²SCAN+rVV10": 0.42, "rev-vdW-DF2": 0.4, "r²SCAN+rVV10 with spin–orbit coupling": 0.41}, "notes_on_the_results": {"caution": ["The defect overlaps its images, so this value depends on the cell's size. In r²SCAN+rVV10 it moves by +0.13 eV from Γ to the zone's boundary. In r²SCAN+rVV10, rev-vdW-DF2 and r²SCAN+rVV10 with spin–orbit coupling a carrier spreads over the cell, unlike in HSE06."]}}], "agreement_of_the_methods": "HSE06, r²SCAN+rVV10 and rev-vdW-DF2 agree on the sign of the formation energy from the elements, and span 0.18 eV, or 8% of the largest. HSE06, screened hybrid, r²SCAN+rVV10 and rev-vdW-DF2 agree on its charge at mid-gap. From the vacuum, the 4 functionals' (+1/0) levels span 0.13 eV, or 7% of HSE06's gap.", "states": [{"charge": 1, "method": "HSE06", "net_spin_μB": 0, "structure": "One I lies 0.27 Å outwards from a site of Se, with 3 W at 2.74 Å.", "Bader_charges_e": ["I -0.23"], "one_electron_levels_in_the_gap_eV": {"HSE06": [], "r²SCAN+rVV10 with spin–orbit coupling": []}, "charge_correction_eV": 0.74, "nearest_atoms": ["I 0.00 0.00 1.96", "W 0.00 -1.99 0.08", "W -1.72 1.00 0.08", "W 1.73 1.00 0.08", "Se 0.00 0.00 -1.49", "Se 1.71 -2.96 1.69", "Se 3.41 0.00 1.69", "Se -3.41 0.00 1.69", "Se -1.70 2.96 1.69", "Se 1.71 2.96 1.69", "Se -1.71 -2.96 1.69"]}, {"charge": 0, "method": "HSE06", "net_spin_μB": 1, "structure": "One I lies 0.28 Å outwards from a site of Se, with 3 W at 2.76 and 2.81 (×2) Å.", "largest_moments_μB": ["W 0.48", "W 0.45", "W -0.17", "I 0.06"], "Bader_charges_e": ["I -0.28"], "one_electron_levels_in_the_gap_eV": {"HSE06": ["1.19: up, filled, 70% on W, 24% on Se, 7% on I"], "r²SCAN+rVV10 with spin–orbit coupling": []}, "nearest_atoms": ["I 0.00 0.00 1.97", "W 1.74 1.00 0.08", "W -1.74 1.09 0.06", "W 0.09 -2.06 0.05", "Se -0.01 -0.01 -1.47", "Se 1.72 2.96 1.68", "Se 3.43 0.01 1.68", "Se -1.68 -2.95 1.66", "Se -3.40 0.02 1.67", "Se -1.68 3.00 1.71", "Se 1.76 -2.96 1.71"]}], "run_times": ["r²SCAN+rVV10 single point in our DFT code (48 atoms): 22 s on 4 vCPUs (AMD EPYC).", "r²SCAN+rVV10 rough relaxations of the search, up to eight in turn, in our DFT code, 17 runs (48 atoms): 36 to 8,690 s each on 4 vCPUs (AMD EPYC 9755).", "relaxations with a learned potential, and not DFT (48 atoms): 2 s on one shared H100.", "r²SCAN+rVV10 single point in our DFT code, 4 runs (108 atoms): 34 to 210 s each on 16 vCPUs (AMD EPYC, AMD EPYC 9755).", "r²SCAN+rVV10 relaxation in our DFT code, 10 runs (108 atoms): 105 to 869 s each on 16 vCPUs (AMD EPYC 9755, Intel Xeon 6975P-C).", "HSE06 single point in our DFT code (108 atoms): 14 s on one H200.", "HSE06 relaxation in our DFT code, 4 runs (108 atoms): 13 to 56 s each on one H100.", "HSE06 search for a lower electronic state in our DFT code, 2 runs (108 atoms): 46 to 55 s each on one H100.", "r²SCAN+rVV10 search for a lower electronic state in our DFT code, 2 runs (108 atoms): 837 to 1,032 s each on 16 vCPUs (AMD EPYC 9755).", "screened hybrid single point in our DFT code (108 atoms): 32 s on one H200.", "screened hybrid single point with a search for a lower electronic state in our DFT code, 2 runs (108 atoms): 41 to 122 s each on one H100.", "rev-vdW-DF2 single point in our DFT code (108 atoms): 33 s on 16 vCPUs (AMD EPYC).", "rev-vdW-DF2 relaxation with a search for a lower electronic state in our DFT code, 2 runs (108 atoms): 132 to 542 s each on 16 vCPUs (AMD EPYC 9755).", "r²SCAN+rVV10 spin–orbit single point in our DFT code (108 atoms): 16 s on one H200.", "r²SCAN+rVV10 spin–orbit single point with a search for a lower electronic state in our DFT code, 2 runs (108 atoms): 21 to 78 s each on one H100."]}